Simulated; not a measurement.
{"formula": "ZnGeSe2", "space_group": "P3m1", "property": "Pockels effect", "method": {"name": "r²SCAN perturbation theory for χ⁽²⁾, the Raman tensors and the Born charges, and r²SCAN+rVV10 finite displacements for the vibrations at Γ, in a clamped cell at 0 K and at low optical frequency", "program": "The DFT code, with our own scripts for combining those by Veithen, Gonze and Ghosez's formula", "known_error": "In our tests on three crystals whose gaps in r²SCAN are under 1.5 eV, CdSe's r was 0.9 times the measured one, GaAs's 1.4 times, and CuCl's had the wrong sign."}, "notes": ["r is in Voigt's notation, with x along a and z along c. Symmetry gives the entries that aren't listed, and all change sign in the inverted crystal.", "Each largest value is over all polarisations of the light and directions of the field. The field's sense, which isn't given, is the one that makes r positive, and its parts' signs follow that.", "A field E changes the refractive index n by −n³rE/2.", "The remaining notes are on the crystal's structure and ground state.", "The gap in r²SCAN+rVV10 is typically 20 to 30% too narrow, by our tests."], "structure": {"cell": {"a": 3.956, "c": 6.824}, "sites": [["Zn", "1a", 0, 0, 0], ["Ge", "1b", "1/3", "2/3", 0.4452], ["Se", "1a", 0, 0, 0.6378], ["Se", "1c", "2/3", "1/3", 0.1261]], "relaxed_in": "r²SCAN+rVV10", "starting_structure": "a calculated one from the Alexandria database"}, "values": {"largest_r_pm_per_V": 16.9, "largest_n3r_pm_per_V": 581, "largest_n3r_over_the_permittivity_along_the_field_pm_per_V": 24.4, "of_the_largest_r": {"light_polarised": "at θ = 52° from z and φ = 30° from x", "field": "at θ = 71° from z and φ = 30° from x", "electrons_part_pm_per_V": 4.13, "ions_part_pm_per_V": 12.8, "clamped_permittivity_along_the_field": 26.5, "vibrations_that_give_most": [{"frequency_cm-1": 52, "part_pm_per_V": 7.93, "kinetic_energy": "42% on Se, 34% on Ge and 24% on Zn"}, {"frequency_cm-1": 149, "part_pm_per_V": 3.37, "kinetic_energy": "55% on Se and 41% on Ge"}]}, "of_the_largest_n3r_over_the_permittivity": {"light_polarised": "at θ = 55° from z and φ = 30° from x", "field": "at θ = 39° from z and φ = 30° from x", "refractive_index": 3.253, "r_pm_per_V": 14.4, "electrons_part_pm_per_V": 4.25, "ions_part_pm_per_V": 10.1, "clamped_permittivity_along_the_field": 20.3, "vibrations_that_give_most": [{"frequency_cm-1": 52, "part_pm_per_V": 5.34, "kinetic_energy": "42% on Se, 34% on Ge and 24% on Zn"}, {"frequency_cm-1": 149, "part_pm_per_V": 2.25, "kinetic_energy": "55% on Se and 41% on Ge"}]}, "r_pm_per_V": {"r51": 11.8, "r33": 7.61, "r22": -7.33, "r13": 4.43}, "electrons_parts_pm_per_V": {"r51": 2.3, "r33": 4.15, "r22": -1.88, "r13": 1.98}, "ions_parts_pm_per_V": {"r51": 9.46, "r33": 3.46, "r22": -5.45, "r13": 2.45}, "refractive_indices_for_light_polarised": {"across c": 3.337, "along c": 3.098}}, "ground_state": {"method": "r²SCAN+rVV10", "program": "dft", "energy_above_hull_meV_per_atom": 82, "magnetic_order": "none"}, "notes_on_the_results": {"notes": ["The electrons' response keeps r²SCAN's own gap, which is about 1.4 eV on its k-mesh, though a mesh can miss the band edges. The cell is clamped, as above its acoustic resonances, so the part that a piezoelectric strain adds is left out.", "The product n³r is largest for about the same light and field as r."]}, "run_times": {"this_property": ["r²SCAN DFPT Raman tensors and χ⁽²⁾ with their ground state (4 atoms, 144 k-points, 1,008-point k-mesh for the density and further k-points of its own for the field's response): 1.7 min on 16 vCPUs (Intel Xeon).", "r²SCAN+rVV10 finite-difference Γ-point phonons with their ground state (4 atoms, 196 k-points): 15 s on 16 vCPUs (Intel Xeon).", "r²SCAN DFPT permittivity and Born charges with their ground state (4 atoms, 196 k-points, 600-point k-mesh for the density and further k-points of its own for the field's response): 63 s on 4 vCPUs (Intel Xeon).", "Together these used 36 vCPU-minutes."]}}